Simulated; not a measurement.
{"formula": "CaCeCu2Ge2", "space_group": "P-3m1", "property": "electric field gradients and quadrupole couplings", "method": {"name": "r²SCAN", "program": "dft", "known_error": "In our tests on 74 crystals, none a known magnet or with a U, 83 quadrupole couplings lay typically 10% from the measured ones, but small ones can be far off, and in four salts with nearly degenerate d orbitals Fe's Mössbauer splittings were mostly 1.6 to 3 times too large."}, "notes": ["The gradients are for atoms at rest. Vzz is the tensor's principal value of largest size. A coupling is the size of eQVzz/h, for the isotope's tabulated quadrupole moment Q (Stone, IAEA, INDC(NDS)-0833, 2021).", "Spin–orbit coupling is left out, which can move the gradients at and beside Ce. In our tests it moved some heavy elements' by next to nothing, and Bi's in Bi₂Se₃ by over half.", "The gradients are those of the magnetic state, whose order, uneven filling of the orbitals or slight distortion can give a site a gradient or an asymmetry that the structure's symmetry forbids. Where it makes a site's atoms differ, the largest is given. An NQR line leaves out the hyperfine field of that order, which would split it.", "The remaining notes are on the crystal's structure and ground state.", "r²SCAN leaves the 4f electron of trivalent Ce at the Fermi level, which can make an insulator a metal. A partly filled 4f shell has several states in r²SCAN, and a calculation can end in one that is up to 0.1 eV per atom above the lowest."], "caution": "Some of these results are doubtful; see the notes after them.", "values": {"sites": {"Ca": {"Vzz_1e21_V_per_m2": -1.06, "asymmetry": 0.06, "isotope": "43Ca", "quadrupole_coupling_size_MHz": 1.04, "highest_NQR_line_MHz": 0.223}, "Ce": {"Vzz_1e21_V_per_m2": null}, "Cu": {"Vzz_1e21_V_per_m2": 7.57, "asymmetry": 0.01, "Vzz_axis": "along c", "isotope": "63Cu", "quadrupole_coupling_size_MHz": 40.3, "highest_NQR_line_MHz": 20.1}, "Ge": {"Vzz_1e21_V_per_m2": 2.67, "asymmetry": 0.01, "isotope": "73Ge", "quadrupole_coupling_size_MHz": 12.7, "highest_NQR_line_MHz": 2.11}}}, "structure": {"cell": {"a": 4.245, "c": 7.76}, "sites": [["Ca", "1a", 0, 0, 0], ["Ce", "1b", 0, 0, 0.5], ["Cu", "2d", "1/3", "2/3", 0.2502], ["Ge", "2d", "1/3", "2/3", 0.7351]], "relaxed_in": "r²SCAN", "starting_structure": "a calculated one from the Alexandria database"}, "ground_state": {"method": "r²SCAN", "program": "dft", "energy_above_hull_meV_per_atom": 0, "magnetic_order": "antiferromagnetic", "kind_of_order_is_decided_in_this_method": false}, "notes_on_the_results": {"notes": ["In 10²¹ V/m², Vzz comes out as +3.18 (asymmetry 0.73) at Ce. That isn't given as a value, since the f shell may be partly filled, and this calculation can't be relied on for which of its orbitals are filled.", "By Löwdin's projections, Cu's d orbitals hold 9.71 electrons, and dxy + dx²−y² − (dxz + dyz)/2 − dz² is −0.06, with z along the axis of Vzz. These counts move charge from anions to cations, so they compare only between sites with like neighbours, and to about 0.03 electron. A positive imbalance makes Vzz more positive, but uneven p orbitals, which aren't counted, often outweigh it.", "At Ca and Ge, a coarser mesh of k-points may change the gradient by up to a quarter, or by 0.04 × 10²¹ V/m² where it is small.", "The remaining notes are on the crystal's structure and ground state.", "The magnetic order is undecided, since the lowest states are too close to rank with confidence. Only some starts reach its moments, and DFT often gives such a metal moments that the real one lacks, so this one's may not be real."]}, "run_times": {"this_property": ["r²SCAN single point with electric field gradients, 2 runs (24 atoms, spin-polarised): 7.0 min (192 k-points) and 10 min (405 k-points) on 16 vCPUs (Intel Xeon).", "r²SCAN single point with electric field gradients, with its SCF unconverged (24 atoms, 192 k-points, spin-polarised): 8.4 min on 16 vCPUs (Intel Xeon).", "r²SCAN single point (24 atoms, 288 k-points, spin-polarised): 5.5 min on 32 vCPUs (Intel Xeon).", "Together these used 9.7 vCPU-hours."]}}